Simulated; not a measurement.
{"formula": "RbAlTi2O6", "space_group": "C2/c", "property": "effective masses", "method": {"name": "r²SCAN without spin–orbit coupling or phonons, as the bare bands' conductivity masses, averaged over each edge's carriers at 300 K", "program": "The DFT code and BoltzTraP2 26.3.1"}, "notes": ["A carrier's mass is the harmonic mean over directions.", "The distance to the next band is the least at one k-point, among the states within 0.1 eV of the edge.", "Coordinates of k are in the reciprocal axes of the conventional cell.", "The remaining notes are on the crystal's structure and ground state.", "In a wide-gap oxide of Ti, V, Nb, Ta, Mo or W, the gap in r²SCAN is typically 0 to 15% below the measured edge of absorption, by our tests."], "caution": "Some of these results are doubtful; see the notes after them.", "structure": {"cell": {"a": 9.03, "b": 11.839, "c": 6.163, "beta": 111.06}, "sites": [["Rb", "4e", 0, 0.1015, 0.25], ["Al", "4e", 0, 0.7917, 0.25], ["Ti", "8f", 0.1408, 0.419, 0.1451], ["O", "8f", 0.06, 0.2885, 0.0047], ["O", "8f", 0.1244, 0.4659, 0.4362], ["O", "8f", 0.1503, 0.1135, 0.7468]], "relaxed_in": "r²SCAN", "starting_structure": "a calculated one from the Alexandria database"}, "values": {"electron_mass_mₑ": 5.1, "electron_masses_by_direction_mₑ": {"at 2° from c": 2.2, "at 2° from the normal to the bc plane": 11, "along b": 19}, "electron_density_of_states_mass_mₑ": 5.9, "effective_density_of_conduction_states_at_300_K_per_cm3": 3.6e+20, "conduction_bottom_at": "zone-boundary point k = (0, 1, 0)", "distance_to_the_next_conduction_band_eV": 0.46, "hole_mass_mₑ": 4.8, "hole_masses_by_direction_mₑ": {"at 10° from the normal to the bc plane": 3.1, "along b": 5.8, "at 10° from c": 7.8}, "hole_density_of_states_mass_mₑ": 9.9, "effective_density_of_valence_states_at_300_K_per_cm3": 7.9e+20, "valence_top_at": "near k = (0.06, 1, 0.21)", "distance_to_the_next_valence_band_eV": 0.0}, "ground_state": {"method": "r²SCAN", "program": "dft", "energy_above_hull_meV_per_atom": 65, "magnetic_order": "none"}, "notes_on_the_results": {"on_the_method": {"known_error": "We have no test on bands as narrow as its electrons' and holes', whose masses depend strongly on the functional, and whose real carriers often hop as small polarons."}}, "run_times": {"this_property": ["r²SCAN single point with band energies, 6 runs (20 atoms, 36 k-points): from 8 s (bands at 27 k-points) to 43 s (bands at 272 k-points) on 16 vCPUs (Intel Xeon), summing to 2.4 min.", "r²SCAN single point with band energies (20 atoms, 36 k-points, bands at 1 k-point): 14 s on 4 vCPUs (Intel Xeon).", "BoltzTraP2, band interpolation and Boltzmann transport (20 atoms, 7 bands, 603 irreducible k-points): 36 s on 4 vCPUs (AMD EPYC).", "Together these used 42 vCPU-minutes."]}}